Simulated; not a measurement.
{"formula": "Ti5Ga2Sb2", "space_group": "Cmce", "property": "plasma frequency and Fermi velocity", "method": {"name": "r²SCAN", "program": "The DFT code and BoltzTraP2 26.3.1", "known_error": "In our tests on 28 metals, its plasma frequencies missed the measured ones by 13% in the median and were mostly too high, most of all in the magnets Fe and FeSn, at 1.7 and 2.6 times the measured."}, "notes": ["BoltzTraP2 interpolated the bands from 1327 irreducible k-points. The sums over the Fermi surface are at 300 K, without spin–orbit coupling. The plasma frequency is Drude's, unscreened. All electrons are taken to have one mean free path λ, which isn't calculated. Correlations that make electrons heavier are left out.", "These are the figures of the magnetic order that is given, and can change much with that order."], "caution": "The crystal's structure or ground state is in some doubt; see the notes after the results.", "values": {"plasma_frequency_eV": 1.88, "rms_fermi_velocity_1e5_m_per_s": 1.95, "resistivity_times_mean_free_path_1e-16_ohm_m2": 28.6, "lowest_plasma_frequency_eV": 1.66, "highest_plasma_frequency_eV": 1.99, "resistivity_times_mean_free_path_along_best_axis_1e-16_ohm_m2": 25.7, "resistivity_times_mean_free_path_along_worst_axis_1e-16_ohm_m2": 36.2}, "structure": {"cell": {"a": 13.484, "b": 7.003, "c": 6.934}, "sites": [["Ti", "4a", 0, 0, 0], ["Ti", "16g", 0.1252, 0.1646, 0.3314], ["Ga", "8f", 0, 0.1324, 0.6302], ["Sb", "8d", 0.2071, 0, 0]], "relaxed_in": "r²SCAN", "starting_structure": "a calculated one from the Alexandria database"}, "ground_state": {"method": "r²SCAN", "program": "dft", "energy_above_hull_meV_per_atom": 31, "magnetic_order": "antiferromagnetic", "kind_of_order_is_decided_in_this_method": false}, "notes_on_the_results": {"notes": ["The plasma frequency is 1.99 eV along c, 1.97 along a and 1.66 along b, with a root mean square of 1.88. On their own k-mesh, these sums have 0.65 states per eV and atom at the Fermi level.", "The resistivity times λ is 25.7 × 10⁻¹⁶ Ω m² along c, 26.1 along a and 36.2 along b, with a harmonic mean of 28.6.", "The remaining notes are on the crystal's structure and ground state.", "The magnetic order is undecided, since the lowest states are too close to rank with confidence. DFT often gives a metal weak moments that the real one lacks, so this one's may not be real."]}, "run_times": {"this_property": ["r²SCAN single point with band energies, 9 runs (18 atoms, 300 k-points, spin-polarised): from 53 s (bands at 78 k-points) to 4.4 min (bands at 478 k-points) on 16 vCPUs, summing to 21 min.", "BoltzTraP2, band interpolation and Boltzmann transport, 4 runs (18 atoms, 22 bands): from 5 s (78 irreducible k-points) to 14 s (1,327 irreducible k-points) on 4 vCPUs (AMD EPYC), summing to 31 s.", "Together these used 5.7 vCPU-hours."]}}